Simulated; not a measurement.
{"formula": "ThMoB4", "space_group": "Cmmm", "property": "electric field gradients and quadrupole couplings", "method": {"name": "r²SCAN", "program": "dft", "known_error": "In our tests on 74 crystals, none a known magnet or with a U, 83 quadrupole couplings lay typically 10% from the measured ones, but small ones can be far off, and in four salts with nearly degenerate d orbitals Fe's Mössbauer splittings were mostly 1.6 to 3 times too large."}, "notes": ["The gradients are for atoms at rest. Vzz is the tensor's principal value of largest size. A coupling is the size of eQVzz/h, for the isotope's tabulated quadrupole moment Q (Stone, IAEA, INDC(NDS)-0833, 2021). A site's number counts its element's sites in the structure's order.", "Spin–orbit coupling is left out, which can move the gradients at and beside Th. In our tests it moved some heavy elements' by next to nothing, and Bi's in Bi₂Se₃ by over half.", "We haven't compared a gradient at Th with measurement, so the known error doesn't cover it.", "The gradients are those of the magnetic state, whose order, uneven filling of the orbitals or slight distortion can give a site a gradient or an asymmetry that the structure's symmetry forbids. Where it makes a site's atoms differ, the largest is given. An NQR line leaves out the hyperfine field of that order, which would split it."], "caution": "Some of these results are doubtful; see the notes after them.", "values": {"sites": {"Th": {"Vzz_1e21_V_per_m2": -9.95, "asymmetry": 0.77, "isotope": "229Th", "quadrupole_coupling_size_MHz": 748, "highest_NQR_line_MHz": 206}, "Mo": {"Vzz_1e21_V_per_m2": 2.36, "asymmetry": 0.11, "isotope": "95Mo", "quadrupole_coupling_size_MHz": 1.25, "highest_NQR_line_MHz": 0.375}, "B1": {"Vzz_1e21_V_per_m2": -0.32, "asymmetry": 0.79, "Vzz_axis": "along c", "isotope": "11B", "quadrupole_coupling_size_MHz": 0.309, "highest_NQR_line_MHz": 0.17}, "B2": {"Vzz_1e21_V_per_m2": 0.6, "asymmetry": 0.28, "Vzz_axis": "along c", "isotope": "11B", "quadrupole_coupling_size_MHz": 0.593, "highest_NQR_line_MHz": 0.3}, "B3": {"Vzz_1e21_V_per_m2": -0.41, "asymmetry": 0.2, "Vzz_axis": "at 19° to its shortest bond (to B)", "isotope": "11B", "quadrupole_coupling_size_MHz": 0.403, "highest_NQR_line_MHz": 0.203}}}, "structure": {"cell": {"a": 7.496, "b": 9.621, "c": 3.79}, "sites": [["Th", "4i", 0, 0.1981, 0], ["Mo", "4g", 0.3291, 0, 0], ["B", "4h", 0.1299, 0, 0.5], ["B", "4j", 0, 0.4103, 0.5], ["B", "8q", 0.2206, 0.3442, 0.5]], "relaxed_in": "r²SCAN", "starting_structure": "a measured one from the Crystallography Open Database"}, "ground_state": {"method": "r²SCAN", "program": "dft", "energy_above_hull_meV_per_atom": 0, "magnetic_order": "ferromagnetic", "kind_of_order_is_decided_in_this_method": false}, "notes_on_the_results": {"notes": ["By Löwdin's projections, B1's p orbital along the axis of Vzz holds 0.91 electrons, and the two across it 0.80 each on average; B2's p orbital along the axis of Vzz holds 0.86 electrons, and the two across it 0.85 each on average; B3's p orbital along the axis of Vzz holds 0.85 electrons, and the two across it 0.83 each on average. These counts move charge from anions to cations, so they compare only between sites with like neighbours, and to about 0.03 electron. In our tests an imbalance of under 0.2 electron followed the gradient poorly.", "At Th and Mo, a coarser mesh of k-points may change the gradient by up to a quarter, or by 0.04 × 10²¹ V/m² where it is small.", "The remaining notes are on the crystal's structure and ground state.", "The magnetic order is undecided, since the lowest states are too close to rank with confidence. DFT often gives a metal weak moments that the real one lacks, so this one's may not be real."]}, "run_times": {"this_property": ["r²SCAN single point with electric field gradients, 2 runs (12 atoms, spin-polarised): 22 s (640 k-points) and 42 s (1,458 k-points) on 16 vCPUs (AMD EPYC).", "r²SCAN single point (12 atoms, 640 k-points, spin-polarised): 30 s on 16 vCPUs (AMD EPYC).", "Together these used 25 vCPU-minutes."]}}